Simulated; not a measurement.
{"formula": "ZrInGa2", "space_group": "P4/mmm", "property": "orbital make-up of the electronic states", "method": {"name": "r²SCAN, with Löwdin's projections of the states", "program": "our DFT code", "known_error": "In our tests on 61 crystals, our DFT code and VASP agreed within 0.05 eV on a centre and 1 point on a share nine times in ten, but another choice of orbitals often changes a share by 10 to 60% of itself, and typically moves a centre by 0.1 eV, or by 0.3 for an early metal's d and 0.7 for a metal's p."}, "notes": ["Our DFT code projects the states on free atoms' orbitals, made orthogonal by Löwdin's method, and our own script averages over energy, so counts and shares are approximate.", "A shell's centre is the mean energy of the middle 80% of its filled states, over all its element's atoms, and its marks are the means around their 10% and 90% points. Its count includes its share of the bonds, so a formally empty shell has one too.", "Energies are from the Fermi level, and states are counted down to −17 eV. A shell may have gaps between its marks, so its centre is a mean and needn't be a level. Weight in a distant band can pull a mark far out, and the centre too.", "Densities of states are of both spins, and are converged to about 5%, except beside narrow peaks and in dips. Those at the Fermi level are averaged over about 0.1 eV, so beside a steep edge they take in its tail.", "The rest of the states lies in shells that aren't named, such as most elements' outer s, or in no orbital, as between the atoms. Most metals' empty p shells aren't projected on, so their neighbours' counts and shares take in part of that weight.", "These states are calculated without spin–orbit coupling, which would split In 5p."], "values": {"filled_shells": {"Zr 4d": {"electrons_per_atom": 3.3, "centre_eV": -2.67, "lower_mark_eV": -6.4, "upper_mark_eV": -0.6}, "In 5s": {"electrons_per_atom": 1.0, "centre_eV": -6.44, "lower_mark_eV": -10.1, "upper_mark_eV": -2.4}, "In 5p": {"electrons_per_atom": 2.0, "centre_eV": -4.38, "lower_mark_eV": -9.0, "upper_mark_eV": -1.1}, "Ga 4s": {"electrons_per_atom": 1.1, "centre_eV": -6.5, "lower_mark_eV": -9.9, "upper_mark_eV": -1.7}, "Ga 4p": {"electrons_per_atom": 2.0, "centre_eV": -3.87, "lower_mark_eV": -8.5, "upper_mark_eV": -1.2}}, "states_at_the_fermi_level_per_eV_per_atom": 0.4, "mean_states_per_eV_per_atom_in_ranges_from_the_fermi_level": {"−1.5 to 0 eV": 0.33, "−0.3 to 0 eV": 0.35, "0 to 0.3 eV": 0.49, "0 to 1.5 eV": 0.61}, "shares_at_the_fermi_level_percent": {"Zr 4d": 36, "Ga 4p": 27, "Ga 4s": 16, "In 5p": 13, "In 5s": 3, "the rest": 5}, "states_at_the_fermi_level_per_eV_per_atom_of_its_element": {"Zr 4d": 0.58, "In 5s": 0.048, "In 5p": 0.21, "Ga 4s": 0.13, "Ga 4p": 0.22}}, "structure": {"cell": {"a": 4.331, "c": 4.029}, "sites": [["Zr", "1a", 0, 0, 0], ["In", "1c", 0.5, 0.5, 0], ["Ga", "2e", 0, 0.5, 0.5]], "relaxed_in": "r²SCAN", "starting_structure": "a calculated one from the Alexandria database"}, "ground_state": {"method": "r²SCAN", "program": "our DFT code", "energy_above_hull_meV_per_atom": 99, "magnetic_order": "none"}, "notes_on_the_results": {"notes": ["Within 1.5 eV of the Fermi level the density of states, per eV and atom and averaged over about 0.1 eV, is highest (0.90) at the upper end of that range. Within 1.5 eV of the Fermi level it is lowest (0.29) at −1.30 eV."]}, "run_times": {"this_property": ["Our DFT code, r²SCAN single point with density of states (4 atoms, 576 k-points, 3,600-point k-mesh for the density of states): 16 s on 4 vCPUs (AMD EPYC)."]}}